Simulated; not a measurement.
{"formula": "Rb2TeBr6", "space_group": "Fm-3m", "property": "Seebeck coefficient against doping and temperature", "of": {"carriers": "holes"}, "method": {"name": "Boltzmann equation at a constant relaxation time, on r²SCAN's bands with spin–orbit coupling and without rVV10", "program": "The DFT code and BoltzTraP2 26.3.1", "known_error": "In our only tests with gaps over 1 eV in r²SCAN, on three oxides and TiCoSb, whose gaps reach 2.2 eV, it fell short of all 14 measured coefficients, typically by a third."}, "notes": ["BoltzTraP2 interpolated the bands from 98 k-points that symmetry leaves distinct, and misses further points near the edges by about 1 meV.", "Each mass is that of one parabolic band with as many holes and the same conductivity or Seebeck coefficient.", "While one sign of carrier conducts, the coefficient depends on how the relaxation time changes with energy, and not on its length. The second set of values has scattering in proportion to the density of states, which in doped crystals missed measurements by more, nearly always falling short, and sometimes had the wrong sign.", "The highest power factor is sought among the dopings of 10¹⁷ to 10²¹ per cm³ that give the coefficient the carriers' own sign, and leave the Fermi level within 0.5 eV of the gap.", "Doping only moves the Fermi level in the static crystal's bands, which is crude at 10²¹ per cm³. Phonon drag and polarons are left out, and whether the crystal can be so doped or so heated isn't calculated.", "The remaining notes are on the crystal's structure and ground state.", "The gap of a halide in r²SCAN+rVV10 is typically 25 to 35% too narrow, by our tests."], "structure": {"cell": {"a": 10.701}, "sites": [["Rb", "8c", 0.25, 0.25, 0.25], ["Te", "4a", 0, 0, 0], ["Br", "24e", 0.2528, 0, 0]], "relaxed_in": "r²SCAN+rVV10", "starting_structure": "a calculated one from the Materials Project"}, "values": {"net_doping_per_cm3": [1e+18, 1e+19, 1e+20, 1e+21], "seebeck_coefficient_microvolt_per_K": {"300 K": [696, 498, 298, 95], "600 K": [735, 537, 338, 132], "900 K": [753, 555, 355, 150]}, "seebeck_coefficient_with_scattering_by_density_of_states_microvolt_per_K": {"300 K": [710, 511, 312, 109], "600 K": [753, 554, 355, 151], "900 K": [775, 576, 378, 174]}, "conductivity_over_relaxation_time_1e18_per_ohm_m_s": {"300 K": [0.017, 0.17, 1.7, 16], "600 K": [0.015, 0.15, 1.5, 14], "900 K": [0.014, 0.14, 1.4, 13]}, "fermi_level_below_the_valence_band_top_eV": {"300 K": [-0.16, -0.1, -0.04, 0.05], "600 K": [-0.36, -0.24, -0.12, 0.03], "900 K": [-0.56, -0.38, -0.2, 0.01]}, "conductivity_mass_in_electron_masses": {"300 K": [1.7, 1.7, 1.7, 1.8], "600 K": [1.8, 1.8, 1.8, 2.0], "900 K": [2.0, 2.0, 2.0, 2.2]}, "seebeck_mass_in_electron_masses": {"300 K": [4.8, 4.8, 4.7, 3.4], "600 K": [3.3, 3.2, 3.2, 2.6], "900 K": [2.5, 2.5, 2.4, 2.0]}, "highest_power_factor_over_relaxation_time_1e10_W_per_m_K2_s": {"300 K": 21, "600 K": 29, "900 K": 31}, "doping_at_that_power_factor_per_cm3": {"300 K": 4e+20, "600 K": 5e+20, "900 K": 6e+20}, "seebeck_coefficient_at_that_power_factor_microvolt_per_K": {"300 K": 184, "600 K": 188, "900 K": 192}, "gap_of_these_bands_eV": 1.95}, "ground_state": {"method": "r²SCAN+rVV10", "program": "dft", "energy_above_hull_meV_per_atom": 0, "magnetic_order": "none"}, "notes_on_the_results": {"notes": ["The bands have a gap of 1.95 eV, against a gap of 2.03 eV without spin–orbit coupling.", "Within 0.3 eV of their top, the valence bands have maxima at W (one valley). Valleys with a barrier of under 15 meV between them count as one."]}, "run_times": {"this_property": ["r²SCAN single point, 2 runs (9 atoms): 7 s (3×3×3 k-mesh) and 7 s (5×5×5 k-mesh) on 4 vCPUs (AMD EPYC).", "r²SCAN single point with band energies, 2 runs (9 atoms, 3×3×3 k-mesh): 7 s (bands at 13 k-points) and 8 s (bands at 22 k-points) on 4 vCPUs (AMD EPYC).", "r²SCAN+SOC single point with band energies (9 atoms, 3×3×3 k-mesh, bands at 10 k-points): 19 s on 4 vCPUs (Intel Xeon).", "r²SCAN+SOC single point with band energies, 2 runs (9 atoms, 3×3×3 k-mesh): 12 s (bands at 71 k-points) and 14 s (bands at 53 k-points) on 16 vCPUs.", "BoltzTraP2, band interpolation and Boltzmann transport (9 atoms, 10 bands, 98 irreducible k-points): 3 s on 4 vCPUs (AMD EPYC).", "BoltzTraP2, band interpolation and search for valleys (9 atoms, 10 bands, 98 irreducible k-points): 2 s on 4 vCPUs (AMD EPYC).", "Together these used 10 vCPU-minutes."]}}